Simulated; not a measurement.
{"property": "core-level binding energies and their shifts (XPS)", "surface": "bare monoclinic ZrO₂(-111)", "species": "Si2Cl6 (hexachlorodisilane), adsorbed whole. 1 of its Si is bonded to 1 O of the surface; 3 of its Cl are each bonded to 1 Zr of the surface.", "structure_from": "r²SCAN+rVV10 in our DFT code relaxed it, after a search with a learned potential. It's a structure in which the adsorbate stays whole, but not the lowest.", "series": ["Core levels after adsorption of Si2Cl6 on bare oxides, changing the oxide", "Core levels after adsorption of Si2Cl6 on monoclinic ZrO₂(-111), changing how the surface is ended"], "slab": "The slab was cut from the bulk crystal, with 3 trilayers, of which the lowest is held. Its back is bare and relaxed. Here its cell has 72 O, 36 Zr, 2 Si and 6 Cl in all, on 1.33 nm², which makes 0.75 of the added species per nm².", "definition": "A binding energy is the energy that takes one electron out of that atom's core shell, with the other electrons relaxed and the nuclei held, as in the main line of an X-ray photoelectron spectrum (XPS). It counts from the clean face's vacuum level, with the substrate's own lines held where they are on the clean face, as spectra are aligned in practice. A measured spectrum counts from the sample's Fermi level, and so lies several eV lower, so it's the distances between the lines here, the substrate's included, that compare with one. A shift is this line less the other, so that a positive one is a higher binding energy. Its initial-state part is the change in the depth of the shell's Kohn–Sham level without a hole, and its final-state part is the rest, which is negative where the hole is better screened. Satellites, multiplets and vibrations are left out.", "method": "Plane-wave PAW DFT in VASP 6.6.1, in r²SCAN, HSE06 and PBEsol, all on that one structure, with a cutoff of 450 eV, real-space projectors, Gaussian smearing of 0.05 eV, the Γ point, and the Coulomb kernel cut off across the vacuum. The PAW files are O, Zr_sv, Si_GW and Cl_GW. Each energy is the difference of two self-consistent total energies, with and without the hole (ΔSCF). The hole is spherical and has no spin, and the rest of the core is frozen. The runs have no spin. The electron leaves the slab. Our own classical correction turns the thin slab, with a hole in every cell, into a thick solid with one hole. It treats the hole as a charge in a layered dielectric (after Komsa and Pasquarello, Phys. Rev. Lett. 110, 095505, 2013), whose permittivity is the slab's own answer to a field in r²SCAN. With a hole the bands' fillings are held, with few or no empty bands, so VASP's warnings of too few bands and of their order are expected. The energy is minimised until a step gains under 3 meV, or for at most 16 steps (twice, if those still gain over 30), in PBEsol from the ground state's orbitals, and then in each other functional from the last one's. That aims at the state which grows out of the ground state, though where the hole pulls an empty level down, electrons can drift into it. Charges are Bader's, from critic2, and count the hole's own. They're only a rough guide to a shift, since a hole makes its atom's basin swell, and the border between two atoms of one element moves easily. So a species' gain of Bader electrons overstates what the hole draws from the slab, most of all where its atom is bonded to the surface. A bond here is a distance within about 0.4 Å of the sum of two covalent radii.", "scale": "The calculation gives only differences, so each functional is made to match one measured line of each element, which no shift depends on: Si 2p3/2 at 107.1 eV in SiH4 gas (our estimate from the 107.3 eV that Ozaki et al., 2016 give for Si 2p, which we take for the doublet's centre); Cl 2p3/2 at 207.39 eV in HCl gas (as given by Beach, 1985); Zr 3d5/2 at 178.8 eV from the Fermi level in zirconium (as given by the X-Ray Data Booklet), with HSE06 made to match r²SCAN on ZrCl4 gas instead; O 1s at 539.9 eV in H2O gas (as given by Ozaki et al., 2016). ", "known_errors": "Our lab check was on OH, water and small molecules on oxides, half of them on TiO₂. r²SCAN missed 14 measured shifts between two lines of one element in one sample by 0.30 eV on average, or 11% of their mean size (HSE06 by 0.31 eV and PBEsol by 0.29 eV), and by 1.1 at most, and had the right sign in 14 of the 14 of 0.2 eV or more. It missed 4 distances between lines of unlike elements by 0.34 eV on average, or 0.16% (HSE06 by 0.26 eV and PBEsol by 0.53 eV), and by 0.5 at most. That met our own marks. It had no case like this one, with such a species on this sort of substrate, so these values' errors may be larger. A transition metal's own line in a compound is less sure: r²SCAN missed 6 measured shifts of Ti, Cr, Fe and Co between gases by 0.45 eV on average, or 18% (HSE06 by 0.30 eV). The scale of Zr is set in a metallic crystal, and carries over to other materials less well. On such scales r²SCAN's binding energies of gases were off from measurements by -0.1 to +0.1 eV for Sn, -1.2 to -0.3 eV for Ti, -1.1 to -0.3 eV for Cr, +0.3 to +0.4 eV for Fe and +0.2 to +0.9 eV for Co (at most 0.3%), and no other element was tested. A distance between such a line and another element's has that error too, and shifts between like compounds should be surer. On the molecules by which we chose the PAW files, r²SCAN's shifts differed on average from those of all-electron PySCF, whose whole core relaxes, by 0.18 eV for Si (7%; 6 molecules; 0.11 eV in the final-state part alone), 0.09 eV for Cl (3%; 7 molecules; 0.03 eV in the final-state part alone), 0.05 eV for Zr (2%; 4 molecules; 0.05 eV in the final-state part alone) and 0.03 eV for O (2%; 8 molecules; 0.05 eV in the final-state part alone). In tests on a few insulators and semiconductors, a line moved by 0.03 eV on average and 0.16 at most with the holes twice as far apart, at the same coverage (21 holes, in PBEsol); by 0.03 eV on average and 0.10 at most with a thicker slab (9 holes, in PBEsol); by 0.01 eV on average and 0.08 at most with a finer k-mesh (15 holes, in PBEsol); by 0.03 eV on average and 0.13 at most with a cutoff of 600 eV and exact projectors (9 holes, in r²SCAN). Between our thin slabs of one compound, the distance of the substrate's own lines from each other varies by up to about 0.4 eV (0.7 in SrTiO₃). No shift of a surface species from a free molecule was checked against measurements, and such a one also has the error of the face's vacuum level. The lines are for this coverage, and include the field of the species in the other cells. In three PBEsol tests outside metals, a quarter of the coverage moved a line by 0.14 to 0.37 eV, or 14 to 27% of the species' change to the vacuum level. A line also depends on its structure: bonds 0.02 Å shorter moved one molecule's Hf 4f by 0.22 eV.", "substrate": {"about": "Its own lines are of a hole on one atom near the clean slab's middle, which is only 4 Å under its outermost atoms, moved by their initial-state shifts to the mean of that element's atoms there.", "binding_energy_eV": {"Zr 3d5/2": {"r²SCAN": 186.73, "HSE06": 186.76, "PBEsol": 186.43}, "O 1s": {"r²SCAN": 535.15, "HSE06": 535.18, "PBEsol": 535.34}}, "standard_deviation_of_those_atoms'_levels_in_r²SCAN_eV": {"Zr": 0.09, "O": 0.29}, "electronic_permittivity_in_the_slab's_middle_in_r²SCAN": 4.9, "change_of_the_vacuum_level_from_the_clean_face's_in_r²SCAN_eV": 0.8}, "lines": [{"line": "Si 2p3/2", "atom": "Si1", "which_is": "Si in Si2Cl6, bonded to 3 Cl and Si, and to O of the surface", "atoms_like_it_with_itself": 1, "bond_lengths_ang": {"Cl": [2.16, 2.18, 2.21], "Si": [2.36], "surface O": [1.68]}, "height_over_the_clean_face's_outermost_heavy_atom_ang": 1.7, "binding_energy_eV": {"r²SCAN": 107.56, "HSE06": 107.72, "PBEsol": 107.4}, "shifts": [{"from": "free Si2Cl6's Si bonded to 3 Cl and Si", "eV": {"r²SCAN": -1.63, "HSE06": -1.58, "PBEsol": -1.65}, "initial-state_part_in_r²SCAN_eV": -0.38, "final-state_part_in_r²SCAN_eV": -1.25}], "in_r²SCAN": {"bader_charge_without_and_with_the_hole_e": [2.53, 1.54], "species'_gain_of_bader_electrons_with_the_hole": 0.3, "correction_for_the_hole's_images_already_included_eV": 2.68}}, {"line": "Cl 2p3/2", "atom": "Cl2", "which_is": "Cl in Si2Cl6, bonded to Si, and to Zr of the surface", "atoms_like_it_with_itself": 3, "bond_lengths_ang": {"Si": [2.18], "surface Zr": [2.7]}, "height_over_the_clean_face's_outermost_heavy_atom_ang": 1.8, "binding_energy_eV": {"r²SCAN": 204.62, "HSE06": 204.66, "PBEsol": 204.62}, "shifts": [{"from": "free Si2Cl6's Cl bonded to Si", "eV": {"r²SCAN": -1.83, "HSE06": -1.8, "PBEsol": -1.8}, "initial-state_part_in_r²SCAN_eV": -0.46, "final-state_part_in_r²SCAN_eV": -1.37}], "in_r²SCAN": {"bader_charge_without_and_with_the_hole_e": [-0.71, -0.01], "species'_gain_of_bader_electrons_with_the_hole": 0.18, "range_of_the_like_atoms'_initial-state_shifts_from_this_one_eV": [-0.05, 0.31], "correction_for_the_hole's_images_already_included_eV": 2.63}}, {"line": "Si 2p3/2", "atom": "Si3", "which_is": "Si in Si2Cl6, bonded to 3 Cl and Si", "atoms_like_it_with_itself": 1, "bond_lengths_ang": {"Cl": [2.04, 2.04, 2.15], "Si": [2.36]}, "height_over_the_clean_face's_outermost_heavy_atom_ang": 2.6, "binding_energy_eV": {"r²SCAN": 107.5, "HSE06": 107.66, "PBEsol": 107.38}, "shifts": [{"from": "free Si2Cl6's Si bonded to 3 Cl and Si", "eV": {"r²SCAN": -1.68, "HSE06": -1.64, "PBEsol": -1.67}, "initial-state_part_in_r²SCAN_eV": -0.56, "final-state_part_in_r²SCAN_eV": -1.12}], "in_r²SCAN": {"bader_charge_without_and_with_the_hole_e": [1.86, 1.3], "species'_gain_of_bader_electrons_with_the_hole": 0.18, "correction_for_the_hole's_images_already_included_eV": 2.78}}, {"line": "Cl 2p3/2", "atom": "Cl4", "which_is": "Cl in Si2Cl6, bonded to Si", "atoms_like_it_with_itself": 1, "bond_lengths_ang": {"Si": [2.21]}, "height_over_the_clean_face's_outermost_heavy_atom_ang": 3.9, "binding_energy_eV": {"r²SCAN": 203.24, "HSE06": 203.25, "PBEsol": 203.32}, "shifts": [{"from": "free Si2Cl6's Cl bonded to Si", "eV": {"r²SCAN": -3.22, "HSE06": -3.21, "PBEsol": -3.1}, "initial-state_part_in_r²SCAN_eV": -1.83, "final-state_part_in_r²SCAN_eV": -1.39}], "in_r²SCAN": {"bader_charge_without_and_with_the_hole_e": [-0.71, 0.01], "species'_gain_of_bader_electrons_with_the_hole": 0.15, "correction_for_the_hole's_images_already_included_eV": 2.84}}, {"line": "Cl 2p3/2", "atom": "Cl5", "which_is": "Cl in Si2Cl6, bonded to Si", "atoms_like_it_with_itself": 2, "bond_lengths_ang": {"Si": [2.04]}, "height_over_the_clean_face's_outermost_heavy_atom_ang": 4.0, "binding_energy_eV": {"r²SCAN": 204.8, "HSE06": 204.83, "PBEsol": 204.77}, "shifts": [{"from": "free Si2Cl6's Cl bonded to Si", "eV": {"r²SCAN": -1.66, "HSE06": -1.64, "PBEsol": -1.65}, "initial-state_part_in_r²SCAN_eV": -0.7, "final-state_part_in_r²SCAN_eV": -0.96}], "in_r²SCAN": {"bader_charge_without_and_with_the_hole_e": [-0.72, 0.02], "species'_gain_of_bader_electrons_with_the_hole": 0.14, "range_of_the_like_atoms'_initial-state_shifts_from_this_one_eV": [0.0, 0.06], "correction_for_the_hole's_images_already_included_eV": 2.9}}, {"line": "Zr 3d5/2", "atom": "Zr6", "which_is": "surface Zr bonded to 6 O, and to Cl of the species", "atoms_like_it_with_itself": 3, "bond_lengths_ang": {"O": [2.04, 2.12, 2.13, 2.14, 2.14, 2.18], "species Cl": [3.07]}, "height_over_the_clean_face's_outermost_heavy_atom_ang": -1.4, "binding_energy_eV": {"r²SCAN": 186.8, "HSE06": 186.85, "PBEsol": 186.48}, "shifts": [{"from": "the substrate's own line", "eV": {"r²SCAN": 0.06, "HSE06": 0.09, "PBEsol": 0.05}, "initial-state_part_in_r²SCAN_eV": 0.04, "final-state_part_in_r²SCAN_eV": 0.02}], "in_r²SCAN": {"bader_charge_without_and_with_the_hole_e": [2.63, 2.66], "range_of_the_like_atoms'_initial-state_shifts_from_this_one_eV": [-0.01, 0.06], "correction_for_the_hole's_images_already_included_eV": 2.3}}, {"line": "O 1s", "atom": "O7", "which_is": "surface O bonded to 2 Zr, and to Si of the species", "atoms_like_it_with_itself": 1, "bond_lengths_ang": {"Zr": [2.16, 2.25], "species Si": [1.68]}, "height_over_the_clean_face's_outermost_heavy_atom_ang": 0.1, "binding_energy_eV": {"r²SCAN": 535.59, "HSE06": 535.6, "PBEsol": 535.72}, "shifts": [{"from": "the substrate's own line", "eV": {"r²SCAN": 0.45, "HSE06": 0.43, "PBEsol": 0.38}, "initial-state_part_in_r²SCAN_eV": -0.04, "final-state_part_in_r²SCAN_eV": 0.49}], "in_r²SCAN": {"bader_charge_without_and_with_the_hole_e": [-1.49, -0.9], "correction_for_the_hole's_images_already_included_eV": 2.49}}], "agreement_of_the_functionals": {"shifts_whose_sign_they_agree_on": 6, "shifts_whose_sign_they_disagree_on": 0, "other_shifts_within_0.1_eV_of_zero_in_one_or_more": 1, "their_mean_span": "0.06 eV, or 4% of the shifts' mean size"}, "clean_face's_top_atoms'_binding_energies_in_r²SCAN_eV": ["O bonded to 2 Zr, 0.0 Å deep: 534.21", "Zr bonded to 6 O, 1.4 Å deep: 186.75", "O bonded to 3 Zr, 0.4 Å deep: 534.88", "Zr bonded to 7 O, 1.4 Å deep: 186.50", "O bonded to 4 Zr, 2.1 Å deep: 535.05", "O bonded to 3 Zr, 0.9 Å deep: 534.73", "O bonded to 3 Zr, 2.5 Å deep: 534.99"], "structure": {"about": "In Å, with z along the outward normal. The atoms with lines are numbered, and the rest of the species and the slab's nearest atoms follow.", "cell_ang": [[11.97, 0.0, 0.0], [-4.981, 11.115, 0.0], [0.0, 0.0, 23.0]], "atoms": ["Si1 0.00 0.00 0.00", "Cl2 -2.11 0.56 0.06", "Si3 1.04 -1.93 0.89", "Cl4 0.10 0.56 2.14", "Cl5 -0.10 -2.85 2.30", "Zr6 0.68 -4.75 -3.12", "O7 -0.21 -0.45 -1.60", "Cl 1.30 1.68 -0.42", "Cl 2.91 -1.50 1.59", "Cl 1.47 -3.60 -0.38", "O -1.23 -5.26 -2.63", "O 1.08 -6.76 -3.69", "O 1.90 -3.16 -3.86", "O 0.29 -4.82 -5.22", "O 2.63 -5.23 -2.39", "Zr 0.83 -1.34 -3.26", "O -0.47 -2.91 -2.93", "Zr -1.98 0.48 -2.63", "O -0.95 -0.41 -4.15", "O -0.64 2.04 -2.82", "Zr 1.35 2.62 -3.09", "O 3.35 2.25 -2.40", "O 2.63 -1.33 -2.19", "O 1.77 0.63 -3.67", "O 1.92 -8.75 -2.23", "O -3.09 -1.49 -2.29", "Zr 3.79 -3.29 -2.56", "Zr 1.43 -6.68 -5.77", "Zr 1.61 -3.23 -6.03", "Zr -2.50 -3.51 -2.89", "O 2.72 -5.09 -5.95", "Zr 3.16 -7.24 -2.92"]}, "run_times": ["the ground state of a slab in VASP, in PBEsol and then r²SCAN and then HSE06, with its answer to a field (116 atoms): 4,571 s on 16 vCPUs (AMD EPYC).", "a core hole of a slab in VASP, in PBEsol and then r²SCAN and then HSE06, 7 runs (116 atoms): 1,811 to 2,885 s each on 16 vCPUs (AMD EPYC, Intel Xeon)."]}